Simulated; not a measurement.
{"formula": "SnO2", "space_group": "P4_2/mnm", "property": "a first look at the mean thermal expansion and, from orthorhombic up, each axis's", "method": {"name": "quasi-harmonic phonons in a learned potential, starting from the crystal as relaxed in r²SCAN", "program": "the learned potential PET-OMat", "settings": {"potential": "PET-OMat"}, "run_in": "PET-OMat", "by_quantity": ["bulk modulus: PET-OMat, Reuss's bound at 300 K, on a structure that the potential relaxed and DFT didn't", "Grüneisen parameter: PET-OMat, quasi-harmonic to first order, on a structure that the potential relaxed and DFT didn't, at 300 K", "heat capacity: PET-OMat, quasi-harmonic to first order, at constant pressure, on a structure that the potential relaxed and DFT didn't, at 300 K", "linear thermal expansion: PET-OMat, quasi-harmonic to first order, on a structure that the potential relaxed and DFT didn't, at 300 K; a mean over directions", "mean linear thermal expansion: PET-OMat, quasi-harmonic to first order, on a structure that the potential relaxed and DFT didn't; a mean over directions"], "in_general": "The potential, not DFT, relaxes the crystal, whose phonons are calculated with it pulled and pushed. Grüneisen's relation gives the expansion, at the volume of 0 K. A potential's phonons can change erratically with strain. Which axis expands most is often wrong. The potential gives the forces and stresses. Our own scripts relax the crystal and take its compliance and force constants by finite differences, phonopy interpolates those, and the scripts sum over the modes.", "caveats": ["This first-order formula was chosen here over the full quasi-harmonic one because it matched measured expansions better, and this crystal may have been among those compared."]}, "caution": "Some of these results are doubtful; see the notes after them.", "structure": {"cell": {"a": 4.76, "c": 3.201}, "sites": [["Sn", "2a", 0, 0, 0], ["O", "4f", 0.3059, 0.3059, 0]], "relaxed_in": "r²SCAN", "starting_structure": "a measured one from the Crystallography Open Database"}, "values": {"mean_linear_thermal_expansion_at_300_K_by_a_learned_potential_in_10⁻⁶/K": 3.8, "mean_linear_thermal_expansion_from_300_to_1000_K_by_a_learned_potential_in_10⁻⁶/K": 5.2, "mean_Grüneisen_parameter_at_300_K_by_a_learned_potential": 0.73, "thermal_pressure_coefficient_at_300_K_by_a_learned_potential_in_MPa/K": 1.82, "Reuss_bulk_modulus_at_300_K_by_a_learned_potential_in_GPa": "159.7 (and 165.6 at 0 K without vibrations)", "heat_capacity_at_constant_pressure_at_300_K_by_a_learned_potential_in_J/(K·mol_of_atoms)": 19.3, "thermal_expansion_along_a_at_300_K_by_a_learned_potential_in_10⁻⁶/K": 5.0, "thermal_expansion_along_b_at_300_K_by_a_learned_potential_in_10⁻⁶/K": 5.0, "thermal_expansion_along_c_at_300_K_by_a_learned_potential_in_10⁻⁶/K": 1.4}, "notes_on_the_results": {"notes": ["Thermal expansion, quasi-harmonic to first order, in the learned potential PET-OMat, which learned PBE. The potential itself relaxed the crystal, to 12.63 Å³ per atom, and every value here is for that structure, which DFT didn't relax. The phonons are on a dense mesh, with the crystal pulled and pushed a little. The axes are those of its cell in P4_2/mnm, with a = 4.84 and c = 3.24 Å. The values along them are very unsure: the length of our pulls alone can part two equivalent directions by 10 × 10⁻⁶/K, as it did when hcp Zr was treated as orthorhombic. It leaves out electrons, spins, defects, melting and other changes of phase, and any anharmonicity beyond the modes' shift with strain.", "At 300 K the mean linear coefficient is 3.8 × 10⁻⁶/K: 5.0 across c and 1.4 along c. The mean coefficient is 0.5 at 100 K, 2.4 at 200 K, 4.6 at 400 K, 5.0 at 500 K, 5.4 at 700 K, 5.7 at 1000 K and 5.8 at 1300 K, and averages 5.2 from 300 to 1000 K. The modes and the stiffness are kept as at 0 K, so a real crystal's coefficient usually rises further when hot.", "At 300 K the coefficient is the mean Grüneisen parameter, 0.73, times the heat capacity, 2.51 J/(K cm³), over three times the bulk modulus, 160.9 GPa by Reuss's bound, all at the volume that zero-point motion gives at 0 K. The first two multiply to the thermal pressure coefficient, by which the pressure rises at fixed volume: 1.82 MPa/K.", "The lowest third of the modes, at 151 cm⁻¹ on average and with 67% of their kinetic energy on Sn, have a Grüneisen parameter of 0.08, and add 0.2 × 10⁻⁶/K to the mean coefficient. For the middle third (328 cm⁻¹, 71% on O) those are 0.89 and 1.6, and for the highest (581 cm⁻¹, 96% on O) 1.61 and 2.0.", "Modes with a negative Grüneisen parameter, which stiffen as the crystal swells, take 1.0 × 10⁻⁶/K from the mean coefficient, which is 22% of what the rest adds. They lie at 139 cm⁻¹ on average, with 75% of their kinetic energy on O.", "If the cell were held, the thermal pressure would grow by 1.84 across c and 1.74 along c, in MPa/K. The compliances that turn that into strain, at the volume of 0 K, are S₁₁ + S₁₂ = 3.98, S₁₃ = −1.35 and S₃₃ = 3.66 per TPa.", "Zero-point motion changes the static crystal's volume by +0.64%, and warming to 300 K by a further +0.14%. That takes the bulk modulus from the static crystal's 165.6 GPa to 159.7. The heat capacity at 300 K is 19.2 J/(K·mol of atoms) at constant volume, and 19.3 at constant pressure."], "on_the_method": {"caveats": ["The phonons are on a dense mesh, with the crystal pulled and pushed a little. The axes are those of its cell in P4_2/mnm, with a = 4.84 and c = 3.24 Å. The values along them are very unsure: the length of our pulls alone can part two equivalent directions by 10 × 10⁻⁶/K, as it did when hcp Zr was treated as orthorhombic. It leaves out electrons, spins, defects, melting and other changes of phase, and any anharmonicity beyond the modes' shift with strain."]}}, "run_times": {"this_calculation": ["The learned potential PET-OMat, relaxation (6 atoms): 10 s on 4 vCPUs (AMD EPYC).", "The learned potential PET-OMat, relaxation, and quasi-harmonic phonons in supercells (6-atom unit cell): 71 s on 4 vCPUs (AMD EPYC).", "Together these used 5.4 vCPU-minutes."]}}